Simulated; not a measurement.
{"formula": "CoF3", "space_group": "P4/mbm", "property": "relaxed structure and formation energy", "method": {"name": "r²SCAN+U (U = 2.3 eV on Co)", "program": "dft", "known_error": "On oxides and halides with a U in our tests, it missed measured formation enthalpies by 0.03 eV per atom and volumes by 1% on average. Its competing phases and elements may have used any of our builds. Put on one zero, their energies agreed within 0.13 meV per atom in nine of ten, but about one magnetic run in fifty ended in another state."}, "notes": ["A learned potential took the relaxation's first steps, and DFT finished it. No distortion of lower symmetry was looked for, except any that an order of spins or orbitals brings, so the crystal may be unstable against one.", "The hull is built from a list of measured and predicted phases of these elements, in the same method. Most of those were relaxed by a learned potential and then loosely by DFT, which in a few left the potential's cell as it was.", "The energies of the metals with a U, and of O₂, F₂ and Cl₂, each have a shift that is fitted to measured formation enthalpies.", "In our tests on fluorides of Cr and Co, the method favoured the metal's higher valence by about 0.2 eV per metal atom, which bears on the energy above the hull.", "A label such as F1 counts that element's sites, in the structure's order.", "The formation energy is relative to Co's fitted energy and F₂'s fitted energy.", "Its gap is called direct or indirect in the zone of the magnetic cell, which is twice as large as the crystal's primitive cell and folds its bands.", "In our tests on five chlorides and bromides, the gap in r²SCAN with a U was up to 1.5 eV too narrow. We have tested no fluoride, whose gap may be several eV too narrow.", "r²SCAN+U can choose the wrong magnetic order, or give one to a crystal that really has none."], "caution": "Some of these results are doubtful; see the notes after them.", "values": {"formation_energy_eV_per_atom": -2.113, "energy_above_hull_meV_per_atom": 18, "band_gap_eV": 2.53, "gap_is_direct": true, "least_direct_gap_eV": 2.53, "density_g_per_cm3": 3.48, "volume_Å3_per_atom": 13.81, "magnetic_order": "antiferromagnetic", "kind_of_order_is_decided_in_this_method": true, "net_moment_μB_per_formula_unit": 0.0, "dimensions_of_bonding": 3, "is_polar": false, "nearest_neighbours_Å": {"Co–F": 1.84}, "neighbours": {"Co": "6 F (2 at 1.84, 2 at 1.91 and 2 at 1.96 Å) [CoF₆ octahedron]", "F1": "2 Co at 1.91 Å (180° apart)", "F2": "2 Co at 1.84 and 1.96 Å (180° apart)"}, "shortest_distances_of_other_pairs_Å": {"Co–Co": 3.8}, "lowest_mixture_of_other_formulas": [{"formula": "Co2F7", "space_group": "C2/c", "share_of_atoms": 0.75, "formation_energy_eV_per_atom": -1.88, "structure_is_from": "our own calculations"}, {"formula": "CoF2", "space_group": "P4_2/mnm", "share_of_atoms": 0.25, "formation_energy_eV_per_atom": -2.363, "structure_is_from": "the Materials Project"}], "energy_above_that_mixture_meV_per_atom": -112}, "measured": ["Measured on CoF3 (hexagonal, R-3c): density 3.88 g/cm³.", "Measured on CoF3 (phase not stated): density 3.88 g/cm³ (hexagonal crystals).", "Measured on CoF3 (R-3c): formation enthalpy -790 kJ/mol (298 K).", "Measured on CoF3 (R-3c): formation enthalpy -187 kcal/mol, or -2.03 eV/atom (single crystal, 298 K).", "Measured on CoF3 (R-3c): volume 12.09 Å³/atom (diffraction)."], "structure": {"cell": {"a": 5.371, "c": 3.83}, "sites": [["Co", "2c", 0, 0.5, 0.5], ["F", "2d", 0, 0.5, 0], ["F", "4h", 0.2424, 0.7424, 0.5]], "relaxed_in": "r²SCAN+U (U = 2.3 eV on Co)", "before_relaxation": {"source": "a calculated one from the Materials Project", "space_group": "P4/mbm", "cell": {"a": 5.376, "c": 3.833}, "sites": [["Co", "2c", 0, 0.5, 0.5], ["F", "2d", 0, 0.5, 0], ["F", "4h", 0.241, 0.741, 0.5]]}}, "notes_on_the_results": {"notes": ["Through its 6 F, Co shares corners with 6 Co (Co–F–Co 180°).", "The crystal lies 18 meV per atom above another structure of this formula, in space group C2/c. That structure has a formation energy of −2.131 eV per atom and 11.9 Å³ per atom, and is listed with 8 atoms in its primitive cell. On its own mesh of k-points, that structure's gap is 2.4 eV in r²SCAN+U (a full calculation may find another magnetic order, and a gap that differs by about 1 eV).", "Occupations of the d shells' natural orbitals, out of 1 for each spin, with U = 2.3 eV on Co: Co, majority 1.00, 0.99 × 3, 0.98 and minority 1.00, 0.30, 0.18, 0.13, 0.11.", "The electrons with a U may settle in several states, and this is the lowest that a search found in this cell."]}, "run_times": {"relaxation_and_ground_state": ["The learned potential PET-OMat, first guess at the structure, which DFT may not use (8 atoms): 9 s on 4 vCPUs (AMD EPYC).", "r²SCAN+U single point, 17 runs: from 5 s (8 atoms, 72 k-points, light settings) to 23 s (16 atoms, 48 k-points, spin-polarised, light settings) on 4 vCPUs (AMD EPYC), summing to 3.4 min.", "r²SCAN+U search for the lowest filling of the orbitals, 2 runs (spin-polarised, light settings): 7 s (16 atoms, 18 k-points) and 56 s (8 atoms, 36 k-points) on 4 vCPUs (AMD EPYC).", "r²SCAN+U relaxation, 2 runs (spin-polarised): 21 s (8 atoms, 160 k-points, 8 steps) and 22 s (16 atoms, 36 k-points, 7 steps) on 4 vCPUs (AMD EPYC).", "r²SCAN+U relaxation, 2 runs (spin-polarised, 2 steps): 8 s (8 atoms, 320 k-points) and 11 s (16 atoms, 245 k-points) on 16 vCPUs (AMD EPYC).", "r²SCAN+U single point with band energies, 2 runs (16 atoms, 245 k-points, spin-polarised): 11 s (bands at 24 k-points) and 13 s (bands at 41 k-points) on 16 vCPUs (AMD EPYC).", "Together these used 33 vCPU-minutes."]}}